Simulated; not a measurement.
{"material": "GaN with Sr on 8.33% of the cation sites and Si on 8.33% of the cation sites, stress-free", "series": ["GaN with 4 X on cation sites and 4 Si on cation sites, in a cell of 48 formula units, stress-free: the element X changes", "GaN with 4 Sr on cation sites and 4 X on cation sites, in a cell of 48 formula units, stress-free: the element X changes", "GaN with n Sr on cation sites and n Si on cation sites, in a cell of 48 formula units, stress-free: the number n changes"], "method": "Plane-wave PAW DFT in our DFT code, with static nuclei, in a neutral periodic cell of 48 formula units, Ga40Sr4Si4N48. Structures were searched with the learned potential PET-MAD, which also proposed the steps, and relaxed on r²SCAN+rVV10's forces at the k-point (¼, ¼, ¼). Values in r²SCAN, PBEsol and LDA are each relaxed again in that functional, on its own lattice, and HSE06's are single points on the r²SCAN+rVV10 structures. Energies, gaps and charges are taken on four k-points that include Γ, after a search for lower electronic states, which also tries spin in the main method, and in the others if the gap is narrow. A gap is between the last filled and the first empty level there, a defect's included. The smooth cutoff is centred at 570 eV, or 510 eV in HSE06. The cell's size and c/a are free, and it keeps its hexagonal shape. The cations are in one fixed quasi-random arrangement. Coordinations are Hoppe's effective ones, with their weighted bond lengths. The dopants' and vacancies' sites aren't searched again in the reversed state, so it can differ in energy. Uniform reversal is a climbing elastic band on which the columns of atoms along c are held in step. The atoms are otherwise free. A barrier is its top over the starting state. That top wasn't tested for a second unstable direction, so a lower way may lie beside it. The polarisation is half the charge that a reversal moves along c, by Berry phases. Those phases, and the images' and the reversed state's energies, are at (¼, ¼, ¼). The steepest slope is the field along c at which the band's own path would run downhill throughout. Nothing is relaxed in a field, so it only estimates the intrinsic coercive field. Real films switch by nuclei and moving walls, at lower fields. The free path holds no atoms, and its barrier depends on the cell's size. It was searched with PET-MAD, on which its way between the saddles rests. The other methods have only the saddle that is highest in the main one.", "known_errors": ["The checks against measurements give mean differences, for r²SCAN+rVV10 unless another method is named. Our marks were set beforehand. A value's is in brackets, and changes between compositions or stresses have to be within 50% of their size, with 80% going the right way.", "The polarisation, against the remanent one of AlScN, AlBN, AlYN, AlGdN, GaScN and ZnMgO films: 7% off on 15 values (mark 10%); the changes are 37% off; 6 of 6 go the right way. This met our marks.", "The steepest slope of a uniform reversal's energy against its polarisation, in stress-free cells, against alloy films' coercive fields: 4.0 times as large on 9 values (mark 50%). This missed our marks. In clamped AlScN it's 6 times. Films switch by nuclei and moving walls.", "That slope's relative changes, against those of coercive fields: the changes are 39% off; 12 of 14 go the right way. This met our marks.", "Barriers have no measured values. Other dopants weren't checked, nor the effects of vacancies.", "VASP's r²SCAN+rVV10 differs by 1% on 6 barriers (of 228 meV per formula unit on average).", "In undoped crystals, on 24 barriers (of 409 meV per formula unit on average), the differences from the RPA are 3% for r²SCAN+rVV10, 4% for r²SCAN, 8% for PBEsol, 4% for LDA and 2% for HSE06.", "The free path is searched twice, the second time harder, and the lower sound one is kept. ", "Our DFT code warns that the Berry phases' mesh is coarse, but 2×2×4 k-points changed 7 polarisations by 0.2% at most.", "Another quasi-random arrangement of the dopants changed 12 uniform barriers by 4% on average, and 19 meV per formula unit at most."], "starting_state": {"r²SCAN+rVV10": {"a_A": 3.216, "c_A": 5.244, "c_over_a": 1.631, "mean_u": 0.3768, "least_and_most_buckling_of_a_column_A": [0.38, 0.8], "volume_per_cation_site_A3": 23.48, "by_element": {"Ga": {"coordination": 3.9, "bond_A": 1.948, "bader_charge_e": 1.65}, "Sr": {"coordination": 4.0, "bond_A": 2.362, "bader_charge_e": 1.44}, "Si": {"coordination": 3.9, "bond_A": 1.793, "bader_charge_e": 3.12}, "N": {"coordination": 3.6, "bond_A": 1.929, "bader_charge_e": -1.75}}}, "gap_eV": {"r²SCAN+rVV10": 1.74, "HSE06": 2.66}}, "uniform_reversal": {"by the layered hexagonal structure": {"motion": "Each buckled layer flattens, and buckles the other way.", "barrier_meV_per_formula_unit": {"r²SCAN+rVV10": 459.3, "r²SCAN": 465.3, "PBEsol": 422.6, "LDA": 437.9, "HSE06": 462.3}, "polarisation_uC_per_cm2": {"r²SCAN+rVV10": 131.2, "r²SCAN": 130.5, "PBEsol": 130.7, "LDA": 133.3}, "steepest_slope_as_a_field_there_and_back_MV_per_cm": {"r²SCAN+rVV10": [45.9, 48.3], "r²SCAN": [46.2, 48.7], "PBEsol": [43.4, 45.8], "LDA": [45.2, 47.2]}, "reversed_state's_energy_meV_per_formula_unit": {"r²SCAN+rVV10": -1.1, "r²SCAN": -1.0, "PBEsol": -0.6, "LDA": -0.5}, "r²SCAN+rVV10": {"anions'_mean_travel_against_the_cations_A": 1.294, "effective_charge_of_an_anion_over_that_travel_e": -2.97, "images": {"charge_switched_uC_per_cm2": [0.0, 3.9, 12.6, 29.1, 56.0, 91.8, 132.0, 175.1, 210.7, 235.8, 250.6, 258.7, 262.3], "energy_meV_per_formula_unit": [0.0, 18.7, 77.8, 177.6, 305.9, 417.1, 459.7, 411.1, 294.8, 170.2, 75.1, 17.3, -1.1], "largest_force_left_eV_per_A": 0.03}}, "top": {"r²SCAN+rVV10": {"a_A": 3.384, "c_A": 4.642, "c_over_a": 1.371, "mean_u": 0.5014, "least_and_most_buckling_of_a_column_A": [-0.03, 0.02], "volume_per_cation_site_A3": 23.02, "by_element": {"Ga": {"coordination": 3.7, "bond_A": 1.964, "bader_charge_e": 1.67}, "Sr": {"coordination": 4.6, "bond_A": 2.356, "bader_charge_e": 1.41}, "Si": {"coordination": 4.4, "bond_A": 1.858, "bader_charge_e": 3.11}, "N": {"coordination": 3.5, "bond_A": 1.951, "bader_charge_e": -1.77}}}, "gap_eV": {"r²SCAN+rVV10": 1.57, "HSE06": 2.36}}}}, "lowest_free_path_found": {"search": "PET-MAD relaxed 10 paths, towards 1 reversed state. The one that was kept, by its r²SCAN+rVV10 top, began as the route by the layered hexagonal structure, taken by single columns. It has 19 high summits in PET-MAD, of which r²SCAN+rVV10 refined 1.", "barrier_meV_per_formula_unit": {"r²SCAN+rVV10": 92.1, "r²SCAN": 87.2, "PBEsol": 85.8, "LDA": 91.5, "HSE06": 84.1}, "r²SCAN+rVV10": {"barrier_eV_per_cell": 4.42, "barrier_over_the_lowest_uniform_one": 0.2, "columns_at_the_top": {"under a fifth of the way": 13, "on their way": 1, "over four fifths of the way": 10}}, "top": {"r²SCAN+rVV10": {"a_A": 3.229, "c_A": 5.304, "c_over_a": 1.643, "mean_u": 0.4824, "least_and_most_buckling_of_a_column_A": [-0.76, 0.81], "volume_per_cation_site_A3": 23.95, "by_element": {"Ga": {"coordination": 3.8, "bond_A": 1.945, "bader_charge_e": 1.65}, "Sr": {"coordination": 4.1, "bond_A": 2.38, "bader_charge_e": 1.44}, "Si": {"coordination": 3.9, "bond_A": 1.791, "bader_charge_e": 3.12}, "N": {"coordination": 3.5, "bond_A": 1.925, "bader_charge_e": -1.76}}}, "gap_eV": {"r²SCAN+rVV10": 1.61, "HSE06": 2.54}}}, "changes": {"from": "GaN, stress-free", "the barrier to uniform reversal by the layered hexagonal structure, in meV per formula unit": {"r²SCAN+rVV10": -30.9, "r²SCAN": -30.1, "PBEsol": -45.5, "LDA": -49.1, "HSE06": -27.4, "methods_agree_on_the_sign": "yes"}, "the barrier on the lowest free path found, in meV per formula unit": {"r²SCAN+rVV10": -34.1, "r²SCAN": -32.8, "PBEsol": -32.7, "LDA": -35.1, "HSE06": -32.3, "methods_agree_on_the_sign": "yes"}, "the polarisation that reverses by the layered hexagonal structure, in μC/cm²": {"r²SCAN+rVV10": -3.0, "r²SCAN": -3.0, "PBEsol": -3.0, "LDA": -3.3, "methods_agree_on_the_sign": "yes"}}, "r²SCAN+rVV10_structure_at_the_top_by_the_layered_hexagonal_structure": {"cell_A": [[10.153, 0.0, 0.0], [0.0, 11.724, 0.0], [0.0, 0.0, 9.283]], "fractional_positions": {"Ga": "0.0036 0.9990 0.9812; 0.1637 0.2474 0.9711; 0.9959 0.1709 0.2166; 0.1599 0.4151 0.2204; 0.9945 0.0002 0.4559; 0.1596 0.2565 0.4659; 0.9947 0.1678 0.7195; 0.1565 0.4083 0.7123; 0.0039 0.4999 0.9712; 0.1647 0.7500 0.9801; 0.0007 0.6599 0.2205; 0.1669 0.9169 0.2239; 0.9961 0.4998 0.4652; 0.1593 0.7437 0.4644; 0.9978 0.6660 0.7187; 0.1555 0.9191 0.7189; 0.3275 0.9953 0.9800; 0.4942 0.2549 0.9731; 0.3283 0.1748 0.2197; 0.4969 0.4225 0.2185; 0.4972 0.2573 0.4643; 0.3284 0.1619 0.7228; 0.3258 0.4965 0.9564; 0.5001 0.7381 0.0013; 0.5003 0.9331 0.2206; 0.5097 0.7375 0.4420; 0.5105 0.9187 0.7177; 0.8355 0.2589 0.9687; 0.6671 0.1800 0.2176; 0.6739 0.9998 0.4583; 0.8314 0.2525 0.4649; 0.6693 0.1668 0.7152; 0.8407 0.4208 0.7207; 0.6720 0.5024 0.9697; 0.8418 0.7451 0.9808; 0.8319 0.9178 0.2147; 0.6701 0.5009 0.4697; 0.8359 0.7517 0.4547; 0.6873 0.6786 0.7206; 0.8409 0.9164 0.7179", "Sr": "0.3375 0.0005 0.4724; 0.5073 0.4135 0.7187; 0.3406 0.6786 0.7215; 0.6623 0.0032 0.9673", "Si": "0.3318 0.6509 0.2245; 0.3234 0.4979 0.4695; 0.8360 0.4185 0.2164; 0.6727 0.6529 0.2192", "N": "0.9965 0.0049 0.2198; 0.1612 0.2523 0.2093; 0.9974 0.1692 0.4636; 0.1628 0.4222 0.4531; 0.9983 0.0068 0.7183; 0.1585 0.2464 0.7286; 0.9936 0.1669 0.9737; 0.1667 0.4159 0.9747; 0.9879 0.4915 0.2194; 0.1823 0.7357 0.2201; 0.9966 0.6613 0.4528; 0.1416 0.9016 0.4513; 0.0011 0.5006 0.7188; 0.1401 0.7625 0.7267; 0.0038 0.6611 0.9876; 0.1632 0.9136 0.9929; 0.3280 0.0126 0.2097; 0.4951 0.2565 0.2209; 0.3269 0.1972 0.4777; 0.4941 0.4312 0.4507; 0.3334 0.9884 0.7439; 0.4988 0.2208 0.7188; 0.3313 0.1675 0.9673; 0.4939 0.4269 0.9923; 0.3221 0.5010 0.2539; 0.5007 0.6969 0.2211; 0.3314 0.6563 0.4458; 0.5286 0.8941 0.4250; 0.3048 0.4890 0.6728; 0.5409 0.7654 0.7266; 0.3284 0.6546 0.0026; 0.4733 0.8937 0.0151; 0.6743 0.0144 0.2306; 0.8353 0.2680 0.2225; 0.6647 0.1739 0.4583; 0.8320 0.4178 0.4468; 0.6746 0.0020 0.6937; 0.8325 0.2578 0.7134; 0.6671 0.2008 0.9736; 0.8391 0.4219 0.9916; 0.6854 0.4979 0.2144; 0.8235 0.7427 0.2227; 0.6764 0.6594 0.4324; 0.8358 0.9147 0.4598; 0.6989 0.5209 0.7272; 0.8448 0.7542 0.7142; 0.6739 0.6646 0.0086; 0.8567 0.9024 0.9744"}}, "run_times": ["one route's r²SCAN+rVV10 relaxations and elastic bands in our DFT code, with starts and steps from PET-MAD (96 atoms): 744 s on 8 vCPUs (AMD EPYC 9755).", "a search for paths with PET-MAD, and its r²SCAN+rVV10 saddles in our DFT code, 2 runs (96 atoms): 3,169 to 5,967 s each on 16 vCPUs (AMD EPYC 9755, Intel Xeon 6975P-C).", "r²SCAN+rVV10 single points in our DFT code, with a search for lower electronic states and Bader charges (96 atoms): 694 s on 8 vCPUs (AMD EPYC 9755).", "the phases, bands and saddle relaxed again in r²SCAN, in our DFT code, with steps from PET-MAD (96 atoms): 522 s on 8 vCPUs (AMD EPYC 9755).", "r²SCAN single points in our DFT code, with a search for lower electronic states (96 atoms): 157 s on 8 vCPUs (AMD EPYC 9755).", "the phases, bands and saddle relaxed again in PBEsol, in our DFT code, with steps from PET-MAD (96 atoms): 611 s on 8 vCPUs (AMD EPYC 9755).", "PBEsol single points in our DFT code, with a search for lower electronic states (96 atoms): 99 s on 8 vCPUs (AMD EPYC 9755).", "the phases, bands and saddle relaxed again in LDA, in our DFT code, with steps from PET-MAD (96 atoms): 556 s on 8 vCPUs (AMD EPYC 9755).", "LDA single points in our DFT code, with a search for lower electronic states (96 atoms): 111 s on 8 vCPUs (AMD EPYC 9755).", "HSE06 single points in our DFT code, with a search for lower electronic states (96 atoms): 38 s on one H100.", "r²SCAN+rVV10 single points in our DFT code, with a search for lower electronic states and Berry phases (96 atoms): 211 s on 8 vCPUs (AMD EPYC 9755).", "r²SCAN single points in our DFT code, with a search for lower electronic states and Berry phases (96 atoms): 268 s on 8 vCPUs (AMD EPYC 9755).", "PBEsol single points in our DFT code, with a search for lower electronic states and Berry phases (96 atoms): 186 s on 8 vCPUs (AMD EPYC 9755).", "LDA single points in our DFT code, with a search for lower electronic states and Berry phases (96 atoms): 158 s on 8 vCPUs (AMD EPYC 9755)."]}